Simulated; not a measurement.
{"formula": "Na2MnP5O15", "space_group": "P2_1/m", "property": "electric field gradients and quadrupole couplings", "method": {"name": "r²SCAN+U (U = 1.7 eV on Mn)", "program": "dft", "known_error": "In our tests on 74 crystals, none a known magnet or with a U, 83 quadrupole couplings lay typically 10% from the measured ones, but small ones can be far off, and in four salts with nearly degenerate d orbitals Fe's Mössbauer splittings were mostly 1.6 to 3 times too large."}, "notes": ["The gradients are for atoms at rest. Vzz is the tensor's principal value of largest size. A coupling is the size of eQVzz/h, for the isotope's tabulated quadrupole moment Q (Stone, IAEA, INDC(NDS)-0833, 2021). A site's number counts its element's sites in the structure's order.", "The gradients are those of the magnetic state, whose order, uneven filling of the orbitals or slight distortion can give a site a gradient or an asymmetry that the structure's symmetry forbids. Where it makes a site's atoms differ, the largest is given. An NQR line leaves out the hyperfine field of that order, which would split it.", "The remaining notes are on the crystal's structure and ground state.", "In our tests on oxides, the gap in r²SCAN with a U missed measured ones by 0.5 eV on average, and was about as often too wide as too narrow.", "r²SCAN+U can choose the wrong magnetic order, or give one to a crystal that really has none."], "caution": "The crystal's structure or ground state is in some doubt; see the notes after the results.", "structure": {"cell": {"a": 5.205, "b": 13.519, "c": 8.769, "beta": 103.49}, "sites": [["Na", "4f", 0.4241, 0.1097, 0.3713], ["Mn", "2a", 0, 0, 0], ["P", "2e", 0.9553, 0.25, 0.4937], ["P", "4f", 0.1504, 0.0777, 0.6895], ["P", "4f", 0.4809, 0.6401, 0.0129], ["O", "2e", 0.215, 0.25, 0.4523], ["O", "2e", 0.4925, 0.25, 0.0418], ["O", "2e", 0.7039, 0.25, 0.3737], ["O", "4f", 0.0101, 0.0112, 0.7832], ["O", "4f", 0.0604, 0.6582, 0.388], ["O", "4f", 0.1936, 0.6225, 0.0087], ["O", "4f", 0.2843, 0.0296, 0.5787], ["O", "4f", 0.3604, 0.1442, 0.8103], ["O", "4f", 0.3844, 0.0762, 0.0834]], "relaxed_in": "r²SCAN+U (U = 1.7 eV on Mn)", "starting_structure": "a measured one from the Crystallography Open Database"}, "values": {"sites": {"Na": {"Vzz_1e21_V_per_m2": 1.17, "asymmetry": 0.49, "Vzz_axis": "at 79° to its shortest bond (to O)", "isotope": "23Na", "quadrupole_coupling_size_MHz": 2.93, "highest_NQR_line_MHz": 1.52}, "Mn": {"Vzz_1e21_V_per_m2": -3.91, "asymmetry": 0.23, "isotope": "55Mn", "quadrupole_coupling_size_MHz": 31.2, "highest_NQR_line_MHz": 9.26}, "P1": {"Vzz_1e21_V_per_m2": -9.92, "asymmetry": 0.43}, "P2": {"Vzz_1e21_V_per_m2": -7.25, "asymmetry": 0.69}, "P3": {"Vzz_1e21_V_per_m2": -6.19, "asymmetry": 0.67}, "O1": {"Vzz_1e21_V_per_m2": 7.19, "asymmetry": 0.23, "isotope": "17O", "quadrupole_coupling_size_MHz": 4.45, "highest_NQR_line_MHz": 1.32}, "O2": {"Vzz_1e21_V_per_m2": 14.3, "asymmetry": 0.32, "isotope": "17O", "quadrupole_coupling_size_MHz": 8.85, "highest_NQR_line_MHz": 2.6}, "O3": {"Vzz_1e21_V_per_m2": 7.5, "asymmetry": 0.3, "isotope": "17O", "quadrupole_coupling_size_MHz": 4.64, "highest_NQR_line_MHz": 1.37}, "O4": {"Vzz_1e21_V_per_m2": 10.3, "asymmetry": 0.54, "isotope": "17O", "quadrupole_coupling_size_MHz": 6.39, "highest_NQR_line_MHz": 1.82}, "O5": {"Vzz_1e21_V_per_m2": 13.4, "asymmetry": 0.38, "isotope": "17O", "quadrupole_coupling_size_MHz": 8.33, "highest_NQR_line_MHz": 2.43}, "O6": {"Vzz_1e21_V_per_m2": 9.95, "asymmetry": 0.52, "isotope": "17O", "quadrupole_coupling_size_MHz": 6.16, "highest_NQR_line_MHz": 1.76}, "O7": {"Vzz_1e21_V_per_m2": 7.87, "asymmetry": 0.11, "isotope": "17O", "quadrupole_coupling_size_MHz": 4.87, "highest_NQR_line_MHz": 1.46}, "O8": {"Vzz_1e21_V_per_m2": 14.0, "asymmetry": 0.36, "isotope": "17O", "quadrupole_coupling_size_MHz": 8.69, "highest_NQR_line_MHz": 2.54}, "O9": {"Vzz_1e21_V_per_m2": 8.51, "asymmetry": 0.34, "isotope": "17O", "quadrupole_coupling_size_MHz": 5.27, "highest_NQR_line_MHz": 1.54}}}, "ground_state": {"method": "r²SCAN+U", "program": "dft", "energy_above_hull_meV_per_atom": 0, "magnetic_order": "antiferromagnetic"}, "notes_on_the_results": {"notes": ["The remaining notes are on the crystal's structure and ground state.", "The electrons with a U may settle in several states, and this is the lowest that a search found in this cell."]}, "run_times": {"this_property": ["r²SCAN+U single point with electric field gradients (92 atoms, 40 k-points, spin-polarised): 2.4 min on 16 vCPUs (AMD EPYC)."]}}